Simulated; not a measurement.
{"material": "amorphous SiO₂/largely crystalline HfO₂ with an oxide layer of 75% Mo and 25% Ti", "family": "dipole layers between amorphous silica and largely crystalline hafnia", "design": {"dopant": "Mo", "codopant": "Ti", "share": 25}, "added_cations_1e14_per_cm2": {"Mo": 5.44, "Ti": 1.81}, "method": "Learned potentials made this structure. NEP89 quenched the two films, and PET-MAD relaxed them, and then, with every mass set to 25 u, melted the middle of the stack at 5000 K, held it at 3200 K for 4.5 ps, cooled it to 1400 K in 9 ps and then to 100 K, and relaxed it. r²SCAN at 500 eV (PAW, Γ point, dipole correction) then relaxed it for up to 12 steps, towards 0.12 eV/Å. Atoms tagged 0 stayed where the potentials put them, and those tagged 2 moved as one body. The undoped stacks' and crystalline oxides' values were calculated beforehand in the DFT code, with the same PAW files. A threshold shift is the vacuum step of a blank, which is the same stack with a layer of HfO₂, less this stack's.", "check_against_measurements": "This method missed its check: for six elements, differences between mean shifts were 0.32 V off, where 0.25 was allowed and predicting no change gives 0.44. That supports a large change's direction, and not its size. The other quantities are unchecked. No measured shift was compared for Mo. Measured with Ti alone, in other stacks: about +0.25 V for 1 nm of its oxide (Maeng et al., Applied Physics Letters 96, 082905, 2010).", "limits": "There is no silicon channel, gate metal or fixed charge, and the layer was put at the interface by hand. The potentials have no explicit long-range electrostatics. PET-MAD's energies favour large dipoles more than r²SCAN's do, so it probably exaggerates differences between layers. The slab's free faces can set its gap. The melt's height is fixed by an assumed volume for each oxide, which the added thickness mostly repeats.", "note": "This is one small glass. Its step scatters from glass to glass by 0.6 to 1.2 V, depending on the layer, so only the mean of many is a prediction. A state's shares are as the DFT code divides it among the atoms, and another division would give other shares.", "zero_of_the_shifts": "The blank only adds HfO₂ to HfO₂, which should shift nothing, yet its vacuum step lies 0.26 ± 0.05 V from that of the stack with no layer, for an unknown cause. So the zero of these shifts is unsure by about that much, and those from the blank were mostly more negative than the measured ones.", "threshold_shift_of_all_cells_V": {"mean": -0.298, "standard_error": 0.073, "cells": 119, "mean_from_the_stack_with_no_layer": -0.015}, "r2SCAN": {"vacuum_step_hafnia_less_silica_eV": -0.459, "slab_gap_eV": 2.291, "highest_filled_state_shares": {"O": 0.95, "Si": 0.0, "Hf": 0.03, "Mo": 0.0, "Ti": 0.01}, "lowest_empty_state_shares": {"O": 0.38, "Si": 0.0, "Hf": 0.01, "Mo": 0.6, "Ti": 0.0}, "threshold_shift_V": -1.129, "largest_force_left_eV_per_angstrom": 0.099, "dopants": {"Mo": {"effective_coordination_number": 3.92, "oxygen_bond_angstrom": 1.782, "share_of_its_oxygens_on_Si": 0.09, "share_of_its_oxygens_on_Hf": 0.41}, "Ti": {"effective_coordination_number": 4.45, "oxygen_bond_angstrom": 1.883, "share_of_its_oxygens_on_Si": 0.0, "share_of_its_oxygens_on_Hf": 1.0}}, "Si_O_Si_bridges": 47, "oxygens_on_one_Si": 2, "O_O_bonds": 0}, "structure_from_the_learned_potentials": {"cell_angstrom": [10.5, 10.5, 30.0], "elements": "O Si O O Si O O O O O O O Si Si O O Si Si O O Si O O O O O O Si Si O Si Si O Si Si Si O Si O O O Si Si O O O O O Si Si O O Si Si O O O O O O Si O O O O Si O O O O Si O O O O Hf O O Hf O O O O O O O Hf O O O O O O Hf O O O O Hf O O O Hf Hf O O Hf Hf O O O O O O O O Hf O Hf O Hf Hf O Hf O Hf O Hf O Hf Hf O Hf O O Hf O Hf Hf O O Hf O Hf O O O O O O O O O O O O Mo O O Mo Mo O O O O Mo Mo O Ti O Ti O O Mo", "tags": "111010100010011100000100100111111011000101011111000100100001010010110010122222112211112221212122112212111122211111121222122221212111212122211211111111111111111111111111111111", "positions_angstrom": [[2.382, 5.321, 10.023], [2.132, 8.174, 11.714], [10.145, 1.897, 10.877], [10.174, 3.996, 5.025], [6.004, 1.507, 11.618], [6.128, 1.006, 5.503], [5.707, 1.447, 10.022], [4.032, 7.667, 8.127], [0.287, 7.834, 7.341], [8.171, 8.088, 7.691], [5.493, 0.079, 12.222], [9.475, 1.37, 5.417], [5.433, 10.312, 6.398], [2.883, 3.989, 9.212], [9.969, 8.576, 9.642], [8.952, 10.16, 11.403], [9.619, 8.668, 8.091], [2.504, 10.096, 6.659], [2.319, 4.42, 5.404], [2.261, 8.677, 5.857], [0.765, 8.012, 5.797], [7.067, 6.964, 9.827], [1.303, 0.606, 6.286], [10.314, 9.224, 5.186], [9.442, 7.586, 11.932], [5.412, 8.695, 6.08], [7.575, 3.194, 5.327], [2.083, 5.217, 11.645], [4.846, 9.205, 11.66], [4.067, 3.388, 10.109], [6.433, 6.553, 11.257], [8.717, 1.15, 10.814], [9.971, 4.217, 9.674], [4.936, 7.294, 6.822], [4.597, 4.032, 11.493], [0.454, 3.22, 10.454], [6.409, 2.52, 7.63], [6.594, 1.3, 8.691], [6.242, 6.45, 7.27], [1.652, 2.911, 9.374], [8.523, 5.543, 8.249], [9.952, 8.941, 11.196], [10.264, 0.127, 6.07], [8.112, 1.153, 9.296], [0.946, 4.051, 11.765], [3.436, 8.846, 12.4], [5.461, 5.31, 11.014], [5.816, 7.919, 11.875], [9.132, 2.937, 5.734], [0.816, 5.0, 5.658], [6.099, 10.469, 7.88], [2.363, 8.013, 10.123], [6.217, 2.586, 6.004], [9.75, 4.507, 8.123], [1.738, 6.683, 12.23], [9.269, 3.171, 7.338], [0.504, 5.069, 7.256], [4.152, 6.164, 5.946], [0.719, 6.55, 5.093], [4.53, 9.387, 10.072], [3.755, 4.588, 6.177], [3.398, 4.637, 12.394], [2.544, 9.824, 8.251], [3.454, 4.271, 7.74], [0.89, 9.203, 11.872], [7.463, 6.754, 8.262], [5.316, 2.817, 12.262], [7.598, 1.746, 11.813], [3.888, 0.28, 6.257], [4.923, 3.544, 5.678], [3.377, 8.745, 9.125], [9.679, 10.195, 7.533], [8.225, 3.655, 14.734], [2.736, 2.449, 22.955], [0.01, 2.441, 23.149], [4.14, 7.69, 23.445], [2.768, 0.692, 24.906], [8.02, 0.693, 24.906], [10.344, 4.376, 19.213], [3.868, 0.717, 21.324], [0.004, 5.937, 23.154], [8.014, 4.192, 24.92], [9.77, 10.404, 17.375], [6.595, 4.328, 20.845], [3.843, 4.09, 21.278], [3.946, 5.955, 19.548], [9.387, 4.188, 23.445], [2.764, 4.189, 24.915], [0.329, 0.686, 24.964], [3.455, 7.328, 14.974], [2.727, 5.935, 22.958], [2.589, 2.002, 16.035], [7.977, 5.935, 22.959], [7.742, 5.97, 20.83], [7.987, 2.451, 22.959], [0.01, 9.436, 23.146], [6.502, 6.193, 18.882], [1.286, 0.752, 20.91], [1.478, 2.44, 24.537], [8.017, 7.688, 24.91], [9.384, 2.396, 19.381], [5.575, 7.695, 24.975], [5.011, 7.795, 19.595], [10.288, 0.468, 19.486], [1.011, 9.196, 19.376], [6.555, 7.633, 21.045], [4.14, 4.192, 23.444], [6.729, 2.443, 24.542], [5.256, 9.44, 23.153], [6.629, 0.74, 21.095], [9.158, 7.596, 21.355], [4.3, 4.019, 17.579], [6.276, 9.471, 19.359], [1.311, 4.047, 20.736], [0.063, 9.552, 15.109], [0.325, 7.689, 24.97], [5.0, 4.117, 19.474], [5.58, 0.692, 24.967], [9.392, 7.686, 23.442], [5.573, 4.192, 24.973], [7.666, 9.436, 20.878], [4.146, 0.693, 23.441], [2.765, 7.688, 24.912], [6.724, 5.941, 24.545], [5.261, 2.444, 23.152], [7.809, 2.488, 20.754], [5.253, 5.943, 23.158], [2.444, 9.449, 20.854], [2.734, 9.439, 22.956], [2.425, 5.911, 20.839], [1.207, 0.678, 16.398], [9.112, 0.662, 21.267], [1.476, 9.436, 24.537], [3.649, 2.355, 19.312], [7.986, 9.439, 22.958], [2.449, 2.406, 20.942], [0.322, 4.187, 24.971], [9.397, 0.688, 23.439], [6.727, 9.44, 24.539], [4.509, 7.715, 17.522], [7.236, 8.323, 17.165], [1.473, 5.936, 24.541], [1.3, 7.694, 21.292], [5.175, 0.672, 19.64], [9.567, 7.6, 16.98], [8.411, 7.873, 14.574], [1.412, 3.919, 18.034], [1.314, 1.256, 18.248], [6.282, 2.439, 19.323], [9.126, 4.304, 21.163], [7.535, 1.872, 16.793], [9.0, 6.174, 19.156], [10.253, 1.986, 15.671], [7.415, 5.92, 12.423], [9.254, 4.238, 17.358], [0.935, 6.192, 19.414], [8.832, 2.969, 16.146], [3.814, 7.756, 21.299], [5.262, 9.527, 15.345], [6.184, 0.629, 16.007], [8.809, 6.684, 13.381], [5.17, 0.751, 17.456], [7.364, 5.802, 16.213], [2.489, 9.568, 16.407], [7.839, 10.24, 15.456], [7.784, 6.724, 17.555], [3.91, 8.519, 16.071], [3.793, 9.505, 19.401], [10.475, 7.74, 19.94], [9.978, 5.641, 13.968], [2.844, 2.964, 17.571], [5.633, 1.69, 14.85], [9.087, 9.237, 19.504], [9.211, 9.208, 16.142]]}, "structure_after_r2SCAN": {"cell_angstrom": [10.5, 10.5, 30.0], "elements": "O Si O O Si O O O O O O O Si Si O O Si Si O O Si O O O O O O Si Si O Si Si O Si Si Si O Si O O O Si Si O O O O O Si Si O O Si Si O O O O O O Si O O O O Si O O O O Si O O O O Hf O O Hf O O O O O O O Hf O O O O O O Hf O O O O Hf O O O Hf Hf O O Hf Hf O O O O O O O O Hf O Hf O Hf Hf O Hf O Hf O Hf O Hf Hf O Hf O O Hf O Hf Hf O O Hf O Hf O O O O O O O O O O O O Mo O O Mo Mo O O O O Mo Mo O Ti O Ti O O Mo", "tags": "111010100010011100000100100111111011000101011111000100100001010010110010122222112211112221212122112212111122211111121222122221212111212122211211111111111111111111111111111111", "positions_angstrom": [[2.369, 5.32, 10.034], [2.127, 8.171, 11.703], [10.144, 1.903, 10.863], [10.174, 3.996, 5.025], [5.995, 1.53, 11.612], [6.128, 1.006, 5.503], [5.7, 1.46, 10.014], [4.032, 7.667, 8.127], [0.287, 7.834, 7.341], [8.171, 8.088, 7.691], [5.47, 0.108, 12.218], [9.475, 1.37, 5.417], [5.433, 10.312, 6.398], [2.886, 3.997, 9.218], [9.925, 8.525, 9.662], [8.946, 10.186, 11.37], [9.619, 8.668, 8.091], [2.504, 10.096, 6.659], [2.319, 4.42, 5.404], [2.261, 8.677, 5.857], [0.765, 8.012, 5.797], [7.035, 6.966, 9.812], [1.303, 0.606, 6.286], [10.314, 9.224, 5.186], [9.392, 7.73, 12.115], [5.412, 8.695, 6.08], [7.575, 3.194, 5.327], [2.055, 5.217, 11.655], [4.847, 9.216, 11.667], [4.081, 3.418, 10.113], [6.411, 6.574, 11.248], [8.711, 1.172, 10.8], [9.979, 4.22, 9.668], [4.936, 7.294, 6.822], [4.576, 4.057, 11.512], [0.456, 3.224, 10.456], [6.409, 2.52, 7.63], [6.594, 1.3, 8.691], [6.242, 6.45, 7.27], [1.663, 2.913, 9.387], [8.523, 5.543, 8.249], [9.937, 8.956, 11.211], [10.264, 0.127, 6.07], [8.112, 1.17, 9.28], [0.915, 4.059, 11.771], [3.442, 8.815, 12.394], [5.374, 5.383, 11.045], [5.861, 7.96, 11.883], [9.132, 2.937, 5.734], [0.816, 5.0, 5.658], [6.099, 10.469, 7.88], [2.369, 8.001, 10.116], [6.217, 2.586, 6.004], [9.75, 4.507, 8.123], [1.7, 6.69, 12.219], [9.269, 3.171, 7.338], [0.504, 5.069, 7.256], [4.152, 6.164, 5.946], [0.719, 6.55, 5.093], [4.527, 9.385, 10.077], [3.755, 4.588, 6.177], [3.355, 4.618, 12.409], [2.544, 9.824, 8.251], [3.454, 4.271, 7.74], [0.903, 9.225, 11.829], [7.463, 6.754, 8.262], [5.324, 2.848, 12.261], [7.59, 1.77, 11.794], [3.888, 0.28, 6.257], [4.923, 3.544, 5.678], [3.379, 8.744, 9.127], [9.679, 10.195, 7.533], [7.851, 3.687, 14.875], [2.134, 2.311, 23.192], [-0.592, 2.302, 23.387], [3.538, 7.552, 23.682], [2.166, 0.554, 25.143], [7.418, 0.554, 25.144], [9.768, 4.242, 19.458], [3.277, 0.577, 21.554], [-0.598, 5.799, 23.391], [7.412, 4.053, 25.158], [9.134, 10.248, 17.611], [6.007, 4.203, 21.056], [3.254, 3.947, 21.51], [3.378, 5.81, 19.78], [8.785, 4.049, 23.682], [2.162, 4.051, 25.153], [-0.272, 0.548, 25.202], [2.941, 7.209, 15.128], [2.126, 5.797, 23.195], [2.009, 1.831, 16.251], [7.376, 5.797, 23.197], [7.157, 5.838, 21.065], [7.385, 2.313, 23.197], [-0.591, 9.297, 23.383], [5.954, 6.102, 19.097], [0.697, 0.622, 21.126], [0.876, 2.302, 24.775], [7.415, 7.55, 25.148], [8.808, 2.262, 19.614], [4.974, 7.557, 25.212], [4.429, 7.656, 19.819], [9.706, 0.328, 19.716], [0.435, 9.051, 19.612], [5.958, 7.492, 21.28], [3.538, 4.053, 23.682], [6.127, 2.305, 24.779], [4.655, 9.302, 23.39], [6.038, 0.602, 21.33], [8.563, 7.453, 21.592], [3.707, 3.854, 17.812], [5.704, 9.331, 19.587], [0.727, 3.906, 20.981], [-0.536, 9.464, 15.322], [-0.276, 7.55, 25.207], [4.402, 3.952, 19.708], [4.978, 0.553, 25.205], [8.79, 7.548, 23.679], [4.971, 4.053, 25.211], [7.079, 9.298, 21.114], [3.544, 0.555, 23.678], [2.163, 7.55, 25.15], [6.122, 5.802, 24.782], [4.659, 2.306, 23.389], [7.228, 2.351, 20.987], [4.652, 5.805, 23.396], [1.863, 9.314, 21.089], [2.133, 9.3, 23.194], [1.856, 5.774, 21.079], [0.63, 0.521, 16.595], [8.516, 0.528, 21.492], [0.875, 9.298, 24.774], [3.066, 2.2, 19.548], [7.385, 9.3, 23.195], [1.861, 2.268, 21.187], [-0.279, 4.049, 25.208], [8.795, 0.549, 23.677], [6.125, 9.302, 24.776], [3.949, 7.577, 17.728], [6.708, 8.222, 17.351], [0.871, 5.797, 24.779], [0.713, 7.558, 21.542], [4.599, 0.526, 19.872], [9.015, 7.455, 17.173], [7.98, 7.714, 14.666], [0.838, 3.74, 18.302], [0.724, 1.072, 18.442], [5.711, 2.294, 19.555], [8.537, 4.168, 21.392], [6.941, 1.845, 16.861], [8.433, 6.047, 19.385], [9.682, 1.863, 15.891], [7.438, 5.89, 12.333], [8.73, 4.125, 17.574], [0.375, 6.05, 19.661], [8.306, 2.919, 16.305], [3.22, 7.614, 21.52], [4.698, 9.409, 15.56], [5.609, 0.54, 16.182], [8.673, 6.705, 13.446], [4.643, 0.652, 17.664], [6.783, 5.664, 16.469], [1.924, 9.408, 16.584], [7.234, 10.102, 15.651], [7.227, 6.612, 17.782], [3.361, 8.378, 16.267], [3.214, 9.365, 19.63], [9.901, 7.596, 20.194], [9.818, 5.684, 14.112], [2.258, 2.791, 17.802], [4.986, 1.543, 15.003], [8.508, 9.093, 19.746], [8.616, 9.072, 16.367]]}, "run_times": ["melt and quench of 2 cells with the learned potential PET-MAD, 64 runs (174 atoms): 2,381 to 6,620 s each on 4 vCPUs (AMD EPYC, Intel Xeon).", "r²SCAN relaxation, 127 runs (174 atoms): 99 to 1,526 s each on 16 vCPUs (AMD EPYC, Intel Xeon).", "HSE06 single point, 4 runs (174 atoms): 614 to 946 s each on 16 vCPUs (AMD EPYC, Intel Xeon)."]}